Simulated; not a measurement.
{"formula": "Cd4P2I3", "space_group": "Pbca", "property": "relaxed structure and ground state", "method": {"name": "BLYP", "program": "dft", "in_general": "The crystal is relaxed with density functional theory in a plane-wave PAW code, using BLYP, a GGA functional, with spin. DFT starts from a learned potential's guess (PET-MAD or PET-OMat) where that lies near the starting structure, and from the starting structure too where the guess goes far. A few collinear magnetic orders are tried wherever a moment survives, and the relaxation keeps the starting symmetry unless such an order lowers it. All this is at 0 K, for perfectly ordered crystals, without zero-point energy, spin–orbit coupling, a Hubbard U or long-range dispersion forces.", "caveats": ["Spin–orbit coupling, which is left out, may narrow this gap. In our tests on 207 iodides, pooled over methods from PBE and r²SCAN to hybrids and G₀W₀, it took 0.2 eV off the gap in the median, and up to 0.5."]}, "values": {"volume_Å3_per_atom": 32.92, "density_g_per_cm3": 5.0, "formation_energy_eV_per_atom": -0.371, "band_gap_eV": 1.09, "least_direct_gap_eV": 1.09, "magnetic_order": "none"}, "structure": {"cell": {"a": 13.14, "b": 13.584, "c": 13.279}, "sites": [["Cd", "8c", 0.0429, 0.2141, 0.0686], ["Cd", "8c", 0.0853, 0.0605, 0.7917], ["Cd", "8c", 0.0935, 0.5156, 0.9326], ["Cd", "8c", 0.2028, 0.5896, 0.5742], ["P", "8c", 0.0512, 0.5464, 0.4526], ["P", "8c", 0.0969, 0.1046, 0.599], ["I", "8c", 0.0636, 0.7388, 0.6739], ["I", "8c", 0.1798, 0.073, 0.2505], ["I", "8c", 0.246, 0.6747, 0.9313]], "relaxed_in": "BLYP", "starting_structure": "a measured one from the Crystallography Open Database", "before_relaxation": {"space_group": "Pbca", "cell": {"a": 12.654, "b": 12.89, "c": 12.725}, "sites": [["Cd", "8c", 0.041, 0.2146, 0.0735], ["Cd", "8c", 0.0881, 0.0579, 0.7902], ["Cd", "8c", 0.0947, 0.5178, 0.9304], ["Cd", "8c", 0.2032, 0.5928, 0.5745], ["P", "8c", 0.0531, 0.5476, 0.452], ["P", "8c", 0.0964, 0.102, 0.5982], ["I", "8c", 0.0631, 0.7485, 0.676], ["I", "8c", 0.1828, 0.0748, 0.247], ["I", "8c", 0.2471, 0.6812, 0.9296]]}}, "measured": ["Measured at an unlisted temperature: a = 12.654 Å, b = 12.890 Å and c = 12.725 Å (Rebbah et al., Acta Crystallographica B, 1980; COD 1001135). The relaxed volume is 14.2% larger. In the measured cell, the relaxed fractional coordinates put every atom within 0.13 Å of its measured place."], "notes_on_the_results": {"notes": ["Relaxed Cd₄P₂I₃: space group Pbca, 72 atoms in the primitive cell, 32.92 Å³ per atom, 5.00 g/cm³", "Neighbours: Cd1 and Cd2 have 2 P at 2.60 to 2.63 Å (158 to 167° apart) and 3 I at 3.15 to 3.62 Å [more I from 3.75 Å]. Cd3 has 2 P at 2.75 and 2.81 Å, 2 I at 2.93 and 2.95 Å and 2 Cd at 3.07 and 3.57 Å [CdP₂I₂, with angles of 92 to 115°]. Cd4 has 2 P at 2.63 and 2.66 Å (147° apart), 2 I at 3.03 and 3.23 Å and 1 Cd at 3.57 Å [CdP₂I₂, with angles of 88 to 147°; 1 more I at 3.77 Å]. P1 has 1 P at 2.23 Å and 3 Cd (1 at 2.61, 1 at 2.62 and 1 at 2.63 Å). P2 has 5 Cd at 2.60 to 2.81 Å. I1 has 3 Cd (1 at 3.03, 1 at 3.15 and 1 at 3.53 Å, the nearest two 86° apart). I2 has 4 Cd at 2.93 to 3.62 Å. I3 has 3 Cd (1 at 2.95, 1 at 3.28 and 1 at 3.36 Å).", "Formation energy: −0.371 eV per atom, from hcp Cd (space group P6_3/mmc), black P (space group Cmce; measured enthalpies usually start from red P or else from white P, which lies higher) and solid I₂ (space group Cmce).", "Magnetism: no moments survive from a start with parallel spins.", "Band gap (BLYP): 1.09 eV, direct, at Γ. Spin–orbit coupling, which is left out, may narrow this gap. In our tests on 207 iodides, pooled over methods from PBE and r²SCAN to hybrids and G₀W₀, it took 0.2 eV off the gap in the median, and up to 0.5."]}, "run_times": {"this_calculation": ["The learned potential PET-MAD, first guess at the structure, which DFT may not use (72 atoms): 16 s on 4 vCPUs (AMD EPYC).", "BLYP single point, 2 runs (72 atoms): 2.3 min (4 k-points, spin-polarised) and 2.4 min (3×3×3 k-mesh) on 16 vCPUs.", "BLYP relaxation (72 atoms, 4 k-points, 7 steps): 77 s on 16 vCPUs (AMD EPYC).", "BLYP single point with band energies, 3 runs (72 atoms, 4 k-points): from 35 s (bands at 8 k-points) to 1.9 min (bands at 42 k-points) on 16 vCPUs, summing to 4.3 min.", "Together these used 2.8 vCPU-hours."]}}